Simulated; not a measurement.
{"formula": "Ba3CaTa2O9", "space_group": "P-3m1", "property": "electronic permittivity and Born charges", "method": {"name": "HSE06 perturbation theory, with the ions held, on the structure from r²SCAN", "program": "dft", "known_error": "In our tests of HSE06 on 19 crystals without moments, the electronic permittivity was typically 2% from the measured one, and at worst 35% too low."}, "notes": ["The indices and the reflectance, at normal incidence, hold well below the gap and above the vibrations, and the polarisability is by Clausius and Mossotti's relation. A single permittivity is a mean over directions, and the single index and the reflectance follow from the mean electronic permittivity. The principal indices are listed lowest first, and the birefringence is their spread.", "Tensors have x along a and y in the plane of a and b, and a Born tensor is that of the atom at its site's listed position, with a row for each direction of the field. An element's sites are numbered in the structure's order.", "The structure's stability wasn't tested in HSE06.", "The values leave out spin–orbit coupling.", "The remaining notes are on the crystal's structure and ground state.", "In a wide-gap oxide of Ti, V, Nb, Ta, Mo or W, the gap in r²SCAN is typically 0 to 15% below the measured edge of absorption, by our tests."], "values": {"electronic_permittivity": 4.0, "refractive_index": 2.0, "principal_refractive_indices": [1.982, 2.011, 2.011], "birefringence": 0.029, "reflectance_below_the_gap": 0.111, "electronic_polarisability_Å3_per_formula_unit": 26.4, "electronic_permittivity_tensor": [[4.04, 0, 0], [0, 4.04, 0], [0, 0, 3.93]], "born_charges_e": [{"site": "Ba1", "mean": 2.72, "tensor": [[2.98, 0, 0], [0, 2.98, 0], [0, 0, 2.19]]}, {"site": "Ba2", "mean": 2.76, "tensor": [[2.66, 0, 0], [0, 2.66, 0], [0, 0, 2.97]]}, {"site": "Ca", "mean": 2.96, "tensor": [[2.86, 0, 0], [0, 2.86, 0], [0, 0, 3.16]]}, {"site": "Ta", "mean": 6.39, "tensor": [[6.62, 0, 0], [0, 6.62, 0], [0, 0, 5.93]]}, {"site": "O1", "mean": -2.84, "tensor": [[-1.85, 0, 0], [0, -3.98, -1.47], [0, -1.31, -2.69]]}, {"site": "O2", "mean": -2.58, "tensor": [[-2.95, 0.59, -0.78], [0.59, -2.27, 0.45], [-0.8, 0.46, -2.52]]}]}, "structure": {"cell": {"a": 5.908, "c": 7.298}, "sites": [["Ba", "1a", 0, 0, 0], ["Ba", "2d", "1/3", "2/3", 0.3324], ["Ca", "1b", 0, 0, 0.5], ["Ta", "2d", "1/3", "2/3", 0.8316], ["O", "3e", 0.5, 0, 0], ["O", "6i", 0.1772, 0.8228, 0.687]], "relaxed_in": "r²SCAN", "starting_structure": "a calculated one from the Materials Project"}, "ground_state": {"method": "r²SCAN", "program": "dft", "energy_above_hull_meV_per_atom": 0, "magnetic_order": "none"}, "run_times": {"this_property": ["HSE06 single point (15 atoms, 18 k-points): 7 s on 16 vCPUs (Intel Xeon).", "HSE06 DFPT permittivity and Born charges with their ground state (15 atoms, 18 k-points, further k-points of its own for the field's response): 67 s on 16 vCPUs (Intel Xeon).", "Together these used 20 vCPU-minutes."]}}